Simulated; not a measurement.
{"material": "amorphous Hf₇₁Al₂₂Ti₇ oxide", "family": "amorphous high-κ oxides", "design": {"base": "Hf", "second": "Al", "second_percent": 22, "third": "Ti", "third_percent": 7, "fourth": null, "fourth_percent": 0, "nitrogen": 0}, "nominal_atomic_percent": {"Al": 7.61, "Hf": 24.57, "O": 65.4, "Ti": 2.42}, "method": "One cell of this glass, which learned potentials quenched from the melt and DFT then relaxed. One cell's values scatter about the glass's. Springs kept the hot anions from pairing. So fast a quench leaves more disorder than a real glass has, and the composition may really crystallise or unmix. VASP then calculated the cells in r²SCAN+rVV10 at one k-point, without spin. A cell counts as relaxed if no force is over 0.15 eV/Å. A learned potential proposes how the ions follow a strain or a field, and directions in which it slides are pinned. That can leave one cell's modulus a fifth too high. The moduli are Voigt's averages, an upper bound. Neighbours are counted within 1.32 times the cation's usual distance to its three nearest anions, and their means are over the cations. The mean bond length averages each kind of bond's median. The formation energy is from the elements' crystals and molecules, whose runs had their own cutoff and k-meshes, with no correction. The electrons' responses are plain r²SCAN's. The spectrum is of independent electrons on a finer mesh, with the empty bands raised by HSE06's shift. Tauc's line is fitted where α is 30,000 to 200,000 per cm, and no gap is given where it ends well below the cells' lowest transitions. The index is at 633 nm, from ε∞ in a finite field, with that spectrum's dispersion.", "check_against_measurements": {"summary": "Against measurements on dense films and bulk glasses of oxides and oxynitrides, this method's mean error, and its root-mean-square error in a change, were: density 1% low and 5% (45 cases); Young's modulus 18% low and 21% (29 cases); index 1% high and 3% (34 cases); dielectric constant κ 3% low and 37% (76 cases); Tauc gap 13% low and 23% (31 cases, and 1 with no value). Over amorphous materials of all sorts, they were 1% high and 2% for 50 bond lengths, and 1% high and 13% for 53 coordination numbers. No formation energy or thermal conductivity was compared.", "properties": {"density": {"bar": "met", "least_change_taken_as_resolved": "12%"}, "Young's modulus": {"bar": "missed, with an error in a change of 21% (23% among films), against a bar of 11% and 64% for predicting no change", "least_change_taken_as_resolved": "26%"}, "refractive index": {"bar": "missed, with an error in a change of 4.1% among films, against a bar of 3.5% and 19% for predicting no change", "least_change_taken_as_resolved": "7%"}, "dielectric constant κ": {"bar": "missed, with an error in a change of 37% (45% among films), against a bar of 15% and 90% for predicting no change", "least_change_taken_as_resolved": "57%"}, "Tauc gap": {"bar": "missed, with an error in a change of 23%, against a bar of 9% and 39% for predicting no change", "least_change_taken_as_resolved": "26%"}, "mean bond length": {"bar": "missed, with an error in a change of 2.7% among films, against a bar of 2% and 22% for predicting no change", "least_change_taken_as_resolved": "4%"}, "mean coordination number": {"bar": "missed, with an error in a change of 13% (15% among films), against a bar of 10% and 69% for predicting no change", "least_change_taken_as_resolved": "17%"}}}, "atoms_in_the_cell": {"Al": 8, "Hf": 25, "O": 66, "Ti": 2}, "density_g_per_cm3": 7.987, "youngs_modulus_gpa": 143.873, "mean_coordination": 5.914, "mean_bond_length_angstrom": 2.041, "formation_energy_ev_per_atom": -3.591, "static_dielectric_constant": 16.472, "refractive_index": 2.019, "tauc_gap_ev": 4.772, "bulk_modulus_gpa": 121.035, "shear_modulus_gpa": 55.256, "electronic_dielectric_constant": 3.965, "hse06_gap_between_levels_at_gamma_ev": 4.68, "failures": [], "structure_from_the_learned_potential": {"cubic_cell_side_angstrom": 10.705, "positions_angstrom": {"Al": [[5.547, 9.978, 3.216], [7.906, 5.577, 2.479], [6.516, 7.087, 8.188], [7.025, 1.821, 1.814], [0.448, 5.005, 4.62], [2.55, 9.821, 2.476], [10.022, 1.024, 7.2], [10.5, 4.553, 1.484]], "Hf": [[4.161, 5.144, 8.407], [6.664, 5.065, 10.453], [8.568, 3.404, 4.671], [4.588, 1.891, 4.017], [7.331, 0.542, 5.739], [2.719, 3.374, 6.246], [4.853, 9.689, 6.864], [8.196, 8.701, 3.741], [0.193, 7.716, 2.941], [2.138, 7.051, 0.263], [1.162, 5.929, 7.66], [2.898, 7.618, 5.187], [1.738, 9.475, 7.971], [8.62, 2.663, 10.326], [0.252, 9.883, 0.021], [5.969, 4.522, 5.693], [7.468, 10.195, 9.375], [1.621, 0.424, 5.139], [9.216, 8.501, 6.717], [8.872, 5.402, 7.886], [0.873, 2.808, 9.092], [3.018, 4.694, 3.089], [9.584, 0.739, 2.653], [4.814, 7.269, 2.043], [2.165, 2.021, 1.45]], "O": [[1.411, 3.865, 2.042], [10.625, 4.678, 8.784], [10.184, 7.14, 7.898], [2.288, 3.958, 8.117], [1.008, 0.244, 9.222], [8.312, 2.394, 2.961], [9.723, 9.401, 2.433], [1.663, 9.093, 4.027], [9.743, 1.911, 8.733], [5.323, 6.392, 9.522], [5.977, 9.922, 0.051], [7.881, 4.038, 9.115], [3.849, 8.197, 0.453], [1.228, 8.423, 9.675], [7.134, 1.474, 9.299], [3.69, 9.454, 8.614], [1.383, 6.381, 4.001], [5.667, 0.905, 2.473], [5.169, 3.84, 9.564], [1.682, 7.755, 6.829], [7.512, 9.177, 5.599], [6.339, 8.871, 8.215], [2.72, 0.723, 3.317], [2.893, 9.894, 6.264], [3.38, 5.853, 1.401], [5.361, 10.651, 4.848], [0.497, 6.286, 1.346], [8.954, 1.776, 5.916], [8.728, 4.807, 1.1], [7.887, 6.993, 6.912], [4.037, 6.453, 3.752], [8.337, 0.978, 0.895], [7.924, 0.021, 3.716], [7.77, 6.445, 9.33], [0.503, 0.723, 1.37], [10.496, 3.159, 0.236], [7.83, 4.241, 6.439], [7.195, 4.877, 3.989], [3.294, 1.604, 5.549], [4.733, 3.411, 7.127], [0.242, 10.204, 6.633], [4.065, 9.05, 2.932], [10.514, 5.076, 6.214], [5.594, 5.879, 7.115], [8.903, 6.98, 2.839], [4.293, 3.892, 4.628], [2.357, 2.521, 10.341], [6.48, 2.437, 4.939], [1.038, 1.972, 6.867], [3.81, 2.943, 2.381], [4.682, 8.027, 5.885], [3.054, 0.023, 0.911], [6.816, 3.151, 0.733], [9.161, 9.495, 10.063], [6.436, 8.503, 2.81], [2.527, 6.18, 9.218], [4.435, 1.069, 9.442], [9.873, 8.146, 4.875], [6.39, 6.042, 1.583], [8.573, 10.449, 7.478], [1.739, 3.839, 4.571], [9.912, 4.482, 3.498], [0.1, 1.165, 4.113], [5.91, 0.756, 7.196], [1.396, 8.703, 1.527], [2.875, 5.605, 6.395]], "Ti": [[5.505, 2.134, 8.64], [4.242, 10.024, 10.373]]}}, "structure_relaxed_by_dft": {"cubic_cell_side_angstrom": 10.662, "positions_angstrom": {"Al": [[5.527, 9.932, 3.21], [7.894, 5.533, 2.439], [6.474, 7.071, 8.144], [6.984, 1.817, 1.804], [0.464, 4.976, 4.578], [2.529, 9.794, 2.471], [9.973, 1.015, 7.186], [10.485, 4.532, 1.476]], "Hf": [[4.121, 5.135, 8.364], [6.595, 5.055, 10.406], [8.569, 3.406, 4.661], [4.582, 1.879, 4.016], [7.308, 0.551, 5.708], [2.726, 3.349, 6.229], [4.816, 9.685, 6.851], [8.174, 8.658, 3.704], [0.197, 7.677, 2.92], [2.137, 7.028, 0.258], [1.133, 5.886, 7.625], [2.9, 7.611, 5.166], [1.715, 9.419, 7.937], [8.596, 2.705, 10.309], [0.235, 9.835, 0.032], [5.952, 4.521, 5.653], [7.43, 10.174, 9.33], [1.599, 0.437, 5.121], [9.183, 8.469, 6.675], [8.812, 5.367, 7.858], [0.882, 2.749, 9.057], [3.029, 4.68, 3.09], [9.54, 0.747, 2.637], [4.808, 7.247, 2.043], [2.168, 2.023, 1.451]], "O": [[1.433, 3.867, 2.036], [10.552, 4.629, 8.747], [10.137, 7.096, 7.862], [2.263, 3.933, 8.089], [0.978, 0.252, 9.178], [8.269, 2.398, 2.956], [9.698, 9.367, 2.415], [1.634, 9.065, 4.003], [9.677, 1.906, 8.71], [5.266, 6.39, 9.482], [5.957, 9.906, 0.072], [7.793, 4.015, 9.062], [3.844, 8.175, 0.45], [1.198, 8.387, 9.633], [7.09, 1.493, 9.311], [3.651, 9.4, 8.585], [1.415, 6.342, 3.972], [5.642, 0.893, 2.467], [5.092, 3.827, 9.551], [1.665, 7.709, 6.792], [7.509, 9.143, 5.567], [6.298, 8.849, 8.182], [2.7, 0.73, 3.313], [2.862, 9.835, 6.224], [3.373, 5.843, 1.403], [5.343, 10.604, 4.841], [0.5, 6.26, 1.324], [8.928, 1.774, 5.897], [8.711, 4.75, 1.053], [7.85, 6.963, 6.871], [4.073, 6.416, 3.764], [8.321, 1.001, 0.886], [7.879, 0.02, 3.682], [7.716, 6.422, 9.294], [0.524, 0.703, 1.383], [10.505, 3.122, 0.252], [7.793, 4.212, 6.414], [7.19, 4.868, 3.961], [3.297, 1.571, 5.552], [4.722, 3.406, 7.099], [0.213, 10.142, 6.597], [4.034, 9.006, 2.952], [10.447, 5.016, 6.158], [5.567, 5.859, 7.085], [8.878, 6.947, 2.783], [4.274, 3.867, 4.626], [2.382, 2.481, 10.287], [6.463, 2.433, 4.918], [1.033, 1.924, 6.845], [3.815, 2.928, 2.376], [4.673, 8.005, 5.894], [3.057, 0.029, 0.919], [6.768, 3.163, 0.751], [9.107, 9.446, 10.023], [6.408, 8.456, 2.8], [2.49, 6.154, 9.174], [4.417, 1.046, 9.369], [9.841, 8.074, 4.84], [6.374, 6.016, 1.576], [8.533, 10.418, 7.455], [1.743, 3.803, 4.554], [9.892, 4.474, 3.435], [0.09, 1.218, 4.092], [5.916, 0.762, 7.179], [1.41, 8.666, 1.516], [2.867, 5.575, 6.381]], "Ti": [[5.489, 2.155, 8.621], [4.224, 9.978, 10.334]]}}, "run_times": ["melt and quench on the learned potential PET-MAD-S 1.6 (with VASP's single points, to correct its pressure), 6 runs (96 to 104 atoms): 5,629 to 7,741 s each on 4 vCPUs (AMD EPYC).", "r²SCAN+rVV10 relaxation in VASP, 6 runs (96 to 104 atoms): 406 to 1,064 s each on 16 vCPUs (AMD EPYC, Intel Xeon).", "r²SCAN response to a field in VASP, 4 runs (101 to 104 atoms): 864 to 2,070 s each on 16 vCPUs (AMD EPYC, Intel Xeon).", "r²SCAN+rVV10 force constants in VASP, 4 runs (101 to 104 atoms): 651 to 1,044 s each on 16 vCPUs (AMD EPYC).", "r²SCAN+rVV10 elastic constants in VASP, 5 runs (96 to 104 atoms): 1,457 to 1,765 s each on 16 vCPUs (AMD EPYC).", "HSE06 levels in VASP, 4 runs (101 to 104 atoms): 242 to 286 s each on 16 vCPUs (AMD EPYC, Intel Xeon).", "r²SCAN optical spectrum in VASP, 4 runs (101 to 104 atoms): 586 to 1,066 s each on 16 vCPUs (AMD EPYC, Intel Xeon).", "r²SCAN+rVV10 elastic constants in VASP, with no result: 1,363 s on 16 vCPUs (Intel Xeon)."]}